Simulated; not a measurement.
{"formula": "LiMnIrH6", "space_group": "F-43m", "property": "magnetic ground state among collinear orders", "method": {"name": "r²SCAN", "program": "dft", "known_error": "On insulators without a U in our tests, it told rightly whether a magnet has a net moment or is an antiferromagnet in 124 of 135, missed measured ordered moments by 0.4 μB on average, and gave an order to 9 of 22 that really have none. Its competing phases and elements may have used any of our builds. Put on one zero, their energies agreed within 0.13 meV per atom in nine of ten, but about one magnetic run in fifty ended in another state."}, "notes": ["The moments are spins alone, and a site's is that within a sphere whose radius is about 0.4 of its atom's shortest bond.", "The values with spin–orbit coupling rest on a further run, with no atom moved and the spins started along c. All the others leave it out.", "With spin–orbit coupling a gap in r²SCAN is usually too narrow, so it needn't be nearer the real one than the gap without."], "caution": "Some of these results are doubtful; see the notes after them.", "structure": {"cell": {"a": 6.591}, "sites": [["Li", "4a", 0, 0, 0], ["Mn", "4b", 0.5, 0.5, 0.5], ["Ir", "4c", 0.25, 0.25, 0.25], ["H", "24g", 0.501, 0.25, 0.25]], "relaxed_in": "r²SCAN", "starting_structure": "a calculated one, made by putting other elements into a structure from the Materials Project or the Crystallography Open Database and relaxing it with the learned potential PET-OMat"}, "values": {"magnetic_order": "antiferromagnetic", "kind_of_order_is_decided_in_this_method": true, "net_moment_μB_per_formula_unit": 0.0, "site_moments_μB": {"Mn": [4.25, -4.25]}, "with_spin_orbit": {"sizes_of_spin_moments_μB": {"Mn": 4.25}}, "without_it_on_the_same_k_points": {"sizes_of_spin_moments_μB": {"Mn": 4.25}}, "list_of_orders": [{"order": "spins opposed in 2/3 of the Mn–Mn pairs at 4.67 Å and 1/3 at 6.60 Å", "energy_meV_per_magnetic_atom": -33}, {"order": "the ground state's order (spins opposed in 2/3 of the Mn–Mn pairs at 4.67 Å and none at 6.60 Å)", "energy_meV_per_magnetic_atom": -32}, {"order": "spins opposed in half of the Mn–Mn pairs at 4.67 Å and all at 6.60 Å", "energy_meV_per_magnetic_atom": -24}, {"order": "parallel spins", "energy_meV_per_magnetic_atom": 0}]}, "ground_state": {"method": "r²SCAN", "program": "dft", "energy_above_hull_meV_per_atom": 0}, "notes_on_the_results": {"notes": ["By their coarse meshes of k-points, the list's energies can be several meV off.", "Spins are opposed in 2/3 of the Mn–Mn pairs at 4.66 Å and in none at 6.59 Å. The spins form alternating (100) layers, 3.3 Å apart.", "This is the lowest state found from four collinear starts. The list's distances and energies, per Mn, are from rougher runs with fewer k-points, on the structure relaxed from parallel spins. With the two compared states relaxed and with the full k-points, this state lies 33 meV per Mn below parallel spins. The order that is lowest in the list ends 0.2 meV per Mn above this one.", "Without a U, the gap in r²SCAN of a compound with moments on an open d shell can be several times too narrow."]}}